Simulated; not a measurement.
{"material": "amorphous Fe₇₄.₈B₁₈Co₅Nb₂Ag₀.₂", "nominal_atomic_percent": {"Ag": 0.2, "B": 18.0, "Co": 5.0, "Fe": 74.8, "Nb": 2.0}, "how_its_cells_were_made": "The learned potential PET-OMat-S 1.0 cooled 4 melts of about 101 atoms (starting temperature 2400 to 2600 K) at 67 to 70 K/ps, with its pressure corrected to DFT's, to 45% of their starting temperature, and then to 300 K in a few ps. VASP, in r²SCAN at one k-point, with collinear spin from a ferromagnetic start, then relaxed each glass's atoms and volume at 0 K. So fast a quench leaves more disorder than a real glass has, and the composition may really crystallise or unmix.", "cell": "Number 4 of 4. One cell's values scatter about the glass's.", "atoms_in_the_cell": {"B": 19, "Co": 5, "Fe": 77, "Nb": 2}, "structure": {"method": "A learned potential's quench, relaxed in r²SCAN by VASP.", "cubic_cell_side_angstrom": 10.347, "positions_angstrom": {"B": [[4.88, 9.81, 2.47], [0.36, 6.02, 8.78], [1.73, 0.04, 2.61], [8.36, 6.28, 5.62], [3.69, 2.33, 3.77], [5.84, 2.25, 5.69], [10.13, 1.14, 0.49], [1.31, 2.21, 7.49], [1.14, 3.89, 3.45], [5.72, 6.05, 4.17], [3.06, 6.61, 0.96], [8.76, 0.02, 7.35], [3.01, 4.52, 6.2], [2.32, 9.46, 9.1], [2.64, 2.98, 2.5], [8.56, 8.48, 0.72], [4.43, 2.59, 8.24], [7.12, 1.44, 10.14], [1.09, 7.69, 5.92]], "Co": [[6.46, 5.0, 8.78], [8.14, 4.53, 6.92], [6.19, 5.74, 2.17], [5.26, 1.13, 9.33], [7.77, 5.17, 4.01]], "Fe": [[6.16, 3.29, 0.12], [0.55, 0.18, 8.15], [3.93, 9.98, 0.3], [1.83, 8.15, 0.4], [8.32, 0.12, 1.04], [6.75, 9.9, 7.77], [4.74, 5.45, 0.18], [1.05, 9.43, 4.3], [3.61, 10.18, 4.45], [3.5, 1.05, 2.21], [1.21, 3.26, 5.66], [0.06, 8.73, 2.14], [3.86, 6.04, 2.83], [5.94, 1.11, 1.48], [9.88, 4.94, 2.38], [7.68, 2.96, 5.1], [4.93, 7.95, 3.57], [6.18, 9.7, 4.44], [7.51, 0.67, 5.77], [4.48, 9.37, 8.42], [8.58, 3.45, 9.1], [8.62, 6.0, 8.76], [9.74, 4.65, 5.2], [9.79, 1.01, 4.98], [8.71, 9.34, 3.93], [0.82, 2.7, 1.6], [10.07, 9.21, 6.27], [2.89, 1.03, 8.39], [3.03, 4.18, 4.14], [2.22, 4.75, 1.53], [1.3, 6.74, 2.46], [4.66, 3.52, 2.13], [8.64, 8.6, 8.76], [5.52, 1.55, 3.88], [2.03, 6.18, 7.17], [1.74, 0.43, 0.52], [1.65, 1.72, 3.86], [3.52, 2.35, 5.9], [0.87, 7.96, 8.45], [2.71, 3.65, 7.99], [1.71, 0.72, 6.06], [5.41, 4.01, 4.38], [0.06, 4.53, 10.32], [10.28, 9.49, 10.2], [4.88, 0.56, 6.55], [2.73, 7.77, 4.68], [2.56, 8.99, 6.9], [7.87, 8.17, 6.44], [8.53, 7.02, 2.31], [4.1, 6.07, 5.41], [8.7, 2.56, 1.03], [6.38, 5.95, 6.29], [6.53, 9.47, 10.1], [0.63, 2.35, 9.42], [9.52, 2.17, 7.03], [5.16, 3.86, 6.76], [9.94, 6.61, 6.85], [0.29, 4.26, 7.73], [7.16, 7.47, 4.29], [3.46, 7.47, 9.18], [7.96, 4.93, 0.71], [8.79, 0.94, 9.16], [9.94, 6.9, 0.29], [7.81, 1.13, 3.25], [2.16, 5.53, 9.62], [1.46, 5.79, 4.78], [7.16, 7.08, 0.17], [9.59, 2.91, 3.58], [4.84, 7.82, 0.98], [6.85, 8.87, 2.15], [4.99, 8.27, 6.2], [9.83, 7.23, 4.41], [6.11, 7.44, 8.41], [4.28, 5.63, 7.94], [10.13, 0.71, 2.52], [2.93, 8.75, 2.37], [7.1, 3.38, 2.6]], "Nb": [[3.32, 2.71, 0.13], [6.79, 2.3, 7.82]]}}, "density": {"method": "The volume that VASP's r²SCAN gave after the learned potential's quench.", "known_error": "Against 31 measured amorphous metals it was 3% high on average, and its root-mean-square error in a change was 9%.", "g_per_cm3": 7.47}}